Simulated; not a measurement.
{"formula": "Ba2LaCu2TaO8", "space_group": "P4/mmm", "property": "electronic permittivity and Born charges", "method": {"name": "HSE06 perturbation theory, with the ions held, on the structure from r²SCAN, in its magnetic order", "program": "dft", "known_error": "In our tests of HSE06 on 15 magnetic insulators, beside four in which it gave no value or didn't finish, the electronic permittivity was typically 6% from the measured one, and no crystal's mean error was much over 10%, except in two compounds of Eu, whose values were 20 and 51% too high."}, "notes": ["The indices and the reflectance, at normal incidence, hold well below the gap and above the vibrations, and the polarisability is by Clausius and Mossotti's relation. A single permittivity is a mean over directions, and the single index and the reflectance follow from the mean electronic permittivity. The principal indices are listed lowest first, and the birefringence is their spread.", "Tensors have x along a and y in the plane of a and b, and a Born tensor is that of the atom at its site's listed position, with a row for each direction of the field. An element's sites are numbered in the structure's order.", "The structure's stability wasn't tested in HSE06.", "The values leave out spin–orbit coupling.", "The remaining notes are on the crystal's structure and ground state.", "r²SCAN can choose the wrong magnetic order, or give one to a crystal that really has none."], "caution": "Some of these results are doubtful; see the notes after them.", "structure": {"cell": {"a": 3.971, "c": 12.07}, "sites": [["Ba", "2g", 0, 0, 0.3055], ["La", "1a", 0, 0, 0], ["Cu", "2h", 0.5, 0.5, 0.1447], ["Ta", "1d", 0.5, 0.5, 0.5], ["O", "2e", 0, 0.5, 0.5], ["O", "2h", 0.5, 0.5, 0.3373], ["O", "4i", 0, 0.5, 0.1303]], "relaxed_in": "r²SCAN", "starting_structure": "a calculated one from the Materials Project"}, "values": {"electronic_permittivity": 4.78, "refractive_index": 2.19, "principal_refractive_indices": [2.073, 2.239, 2.239], "birefringence": 0.166, "reflectance_below_the_gap": 0.138, "electronic_polarisability_Å3_per_formula_unit": 25.3, "electronic_permittivity_tensor": [[5.01, 0, 0], [0, 5.01, 0], [0, 0, 4.3]], "born_charges_e": [{"site": "Ba", "mean": 2.82, "tensor": [[2.77, 0, 0], [0, 2.77, 0], [0, 0, 2.91]]}, {"site": "La", "mean": 4.08, "tensor": [[3.91, 0, 0], [0, 3.91, 0], [0, 0, 4.41]]}, {"site": "Cu", "mean": 2.14, "tensor": [[2.54, 0, 0], [0, 2.54, 0], [0, 0, 1.35]]}, {"site": "Ta", "mean": 7.32, "tensor": [[7.68, 0, 0], [0, 7.68, 0], [0, 0, 6.58]]}, {"site": "O1", "mean": -3.03, "tensor": [[-5.77, 0, 0], [0, -1.75, 0], [0, 0, -1.56]]}, {"site": "O2", "mean": -2.77, "tensor": [[-2.14, 0, 0], [0, -2.14, 0], [0, 0, -4.03]]}, {"site": "O3", "mean": -2.43, "tensor": [[-2.91, 0, 0], [0, -2.31, 0], [0, 0, -2.08]]}]}, "ground_state": {"method": "r²SCAN", "program": "dft", "energy_above_hull_meV_per_atom": 0, "magnetic_order": "antiferromagnetic"}, "notes_on_the_results": {"notes": ["Where the gap without exact exchange is narrow or closed, as it is here, HSE06's electronic permittivity can be far off.", "The remaining notes are on the crystal's structure and ground state.", "Without a U, the gap in r²SCAN of a compound with moments on an open d shell can be several times too narrow."]}, "run_times": {"this_property": ["HSE06 single point (28 atoms, 32 k-points, spin-polarised): 83 s on 16 vCPUs (AMD EPYC).", "HSE06 DFPT permittivity and Born charges with their ground state (28 atoms, 32 k-points, spin-polarised): 19 min on 32 vCPUs (AMD EPYC).", "Together these used 11 vCPU-hours."]}}